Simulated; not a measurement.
{"formula": "RbBiMnSe3", "space_group": "P2_1/m", "property": "effective masses", "method": {"name": "r²SCAN+rVV10 without spin–orbit coupling or phonons, as the bare bands' conductivity masses, averaged over each edge's carriers at 300 K", "program": "The DFT code and BoltzTraP2 26.3.1", "known_error": "We have no test on magnets, whose masses depend strongly on the functional."}, "notes": ["A carrier's mass is the harmonic mean over directions.", "The distance to the next band is the least at one k-point, among the states within 0.1 eV of the edge.", "Spin–orbit coupling on its heavy atoms can change the masses markedly.", "The moments are held in their order, which a real crystal may have lost at 300 K. Another order, even of nearly the same energy, can halve or double a heavy mass.", "The remaining notes are on the crystal's structure and ground state.", "Without spin–orbit coupling, the gap in r²SCAN+rVV10 of a compound of Pb, Bi or Po can be far wider than the real one, as it is in PbTe and Bi₂Te₃.", "With spin–orbit coupling a gap in r²SCAN+rVV10 is usually too narrow, so it needn't be nearer the real one than the gap without.", "r²SCAN+rVV10 can choose the wrong magnetic order, or give one to a crystal that really has none."], "caution": "The crystal's structure or ground state is in some doubt; see the notes after the results.", "structure": {"cell": {"a": 9.446, "b": 4.224, "c": 9.817, "beta": 106.75}, "sites": [["Rb", "2e", 0.1961, 0.25, 0.233], ["Bi", "2e", 0.665, 0.25, 0.1319], ["Mn", "2e", 0.081, 0.25, 0.6015], ["Se", "2e", 0.1186, 0.25, 0.8656], ["Se", "2e", 0.5465, 0.25, 0.8393], ["Se", "2e", 0.809, 0.25, 0.4749]], "relaxed_in": "r²SCAN+rVV10", "starting_structure": "a calculated one from the Alexandria database"}, "values": {"electron_mass_mₑ": 0.57, "electron_masses_by_direction_mₑ": {"along b": 0.25, "at 10° from [101]": 0.91, "at 7° from [10−1]": 4.8}, "electron_density_of_states_mass_mₑ": 0.84, "effective_density_of_conduction_states_at_300_K_per_cm3": 1.9e+19, "distance_to_the_next_conduction_band_of_its_spin_eV": 0.09, "hole_mass_mₑ": 2.6, "hole_masses_by_direction_mₑ": {"along b": 1.5, "at 9° from the normal to the ab plane": 3.2, "at 9° from a": 6.6}, "hole_density_of_states_mass_mₑ": 2.9, "effective_density_of_valence_states_at_300_K_per_cm3": 1.3e+20, "distance_to_the_next_valence_band_of_its_spin_eV": 0.0}, "ground_state": {"method": "r²SCAN+rVV10", "program": "dft", "energy_above_hull_meV_per_atom": 13, "magnetic_order": "antiferromagnetic"}, "notes_on_the_results": {"notes": ["The magnetic cell is twice as large as the crystal's primitive cell. That folds the bands, so the next band can be the same one, brought from another wavevector.", "The remaining notes are on the crystal's structure and ground state.", "The ground state's band edges weren't searched for again with spin–orbit coupling, so its gap with that may be too wide."]}, "run_times": {"this_property": ["r²SCAN+rVV10 single point with band energies, 6 runs (24 atoms, 60 k-points, spin-polarised): from 50 s (bands at 27 k-points) to 8.0 min (bands at 320 k-points) on 16 vCPUs (Intel Xeon), summing to 26 min.", "BoltzTraP2, band interpolation and Boltzmann transport (24 atoms, 22 bands, 657 irreducible k-points): 21 s on 4 vCPUs (AMD EPYC).", "Together these used 7.0 vCPU-hours."]}}